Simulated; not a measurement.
{"formula": "Ir", "space_group": "P6_3/mmc", "property": "electron–phonon coupling and superconductivity", "method": {"name": "Harmonic phonons and their coupling to the electrons by linear response in r²SCAN, without spin–orbit coupling, and then the isotropic Eliashberg equations, with an assumed μ* of 0.13, the conventional value (arXiv:cond-mat/9604124), which we take at the phonons' root mean square energy", "program": "dft", "known_error": "In our tests on 39 superconductors it gave 0.3 to 5.5 times the measured transition temperature, and typically 1.3 times, on 20 its λ was typically 1.5 times the value inferred from experiment, and a few metals that hardly superconduct, or don't, got transitions of up to 12 K."}, "notes": ["The mesh of phonons stands for a supercell 14 Å wide. The electrons' smearing of 0.4 eV, with which the phonons were calculated, can hide a weak charge-density wave. For the sums over the Fermi surface, the phonons and their coupling were interpolated onto a much denser mesh.", "Spin–orbit coupling is left out, which may matter with Ir.", "Our own script gets the gap at 0 K, which is Δ and not 2Δ, from the isotropic transition by Mitrović's fit, the coherence length from that gap, and the penetration depth from λ and the plasma energy, as means over directions for a crystal without defects."], "caution": "Some of these results are doubtful; see the notes after them.", "values": {"electron_phonon_coupling_lambda": 0.49, "three_lowest_branches_share_of_lambda_percent": 29, "most_strongly_coupled_share_of_the_zone_that_gives_half_of_lambda_percent": 40, "superconducting_temperature_K": 1.2, "superconducting_temperature_at_other_mu_star_K": {"0.10": 2.1, "0.16": 0.61}, "superconducting_temperature_anisotropic_K": 1.3, "superconducting_temperature_by_mcmillans_formula_K": 1.3, "superconducting_temperature_by_allen_and_dynes_formula_K": 1.4, "superconducting_gap_meV": 0.19, "gap_spread_percent": 31, "london_penetration_depth_nm": 27, "coherence_length_nm": 500, "sommerfeld_coefficient_with_phonon_enhancement_mJ_per_K2_per_mol_of_formula_units": 3.3, "states_of_both_spins_at_fermi_level_per_eV_per_atom": 0.95, "plasma_energy_eV": 8.9, "root_mean_square_fermi_speed_1e6_m_per_s": 0.67, "coupling_weighted_logarithmic_mean_phonon_energy_meV": 17, "coupling_weighted_root_mean_square_phonon_energy_meV": 18, "lambda_times_mean_square_phonon_energy_meV2": 160, "phonon_energy_below_which_half_of_lambda_lies_meV": 17, "highest_phonon_energy_meV": 25}, "measured": ["Measured on Ir (fcc, Fm-3m): Sommerfeld coefficient 3.1 mJ/(K²·mol of atoms).", "Measured on Ir (A1, Fm-3m): Sommerfeld coefficient 3.19 mJ/(K²·mol of atoms).", "Measured on Ir (Fm-3m): electron–phonon coupling constant 0.34 (by McMillan's formula, inverted McMillan formula from Tc and the Debye temperature).", "Measured on Ir (Fm-3m): electron–phonon coupling constant 0.34 (by McMillan's formula).", "Measured on Ir (Fm-3m): superconducting temperature 0.113 K.", "Measured on Ir (fcc, Fm-3m): superconducting temperature 0.11 K."], "structure": {"cell": {"a": 2.721, "c": 8.878}, "sites": [["Ir", "2a", 0, 0, 0], ["Ir", "2c", "1/3", "2/3", 0.25]], "relaxed_in": "r²SCAN", "starting_structure": "a calculated one from the Open Quantum Materials Database"}, "ground_state": {"method": "r²SCAN", "program": "dft", "energy_above_hull_meV_per_atom": 40, "magnetic_order": "none"}, "notes_on_the_results": {"notes": ["The anisotropic transition temperature is from equations that let the gap vary over the Fermi surface, and follow the density of states away from the Fermi level. At a quarter of that temperature, the middle 90% of the states at the Fermi level have gaps of 0.16 to 0.22 meV, a spread of 31% of their mean.", "With an eighth of the points on the mesh for the Fermi surface, λ comes out within 1%, and the transition within 0.1 K. The full mesh's density of states is within 3% of the converged one. The phonons' own mesh wasn't refined. At q = (0.5, 0, 0) and q = (0.5, 0, 0.5) in the reciprocal axes of the cell that is given, where a distortion would double the primitive cell, the phonons are merely interpolated, so an instability there could be missed.", "The remaining notes are on the crystal's structure and ground state.", "Another structure of this formula, a measured one (COD 9008470) in space group Fm-3m, lies 40 meV per atom below the crystal."]}, "run_times": {"this_property": ["r²SCAN single point (4 atoms, 243 k-points): 3 s on 4 vCPUs (AMD EPYC).", "r²SCAN relaxation (4 atoms, 980 k-points, 5 steps): 9 s on 4 vCPUs (Intel Xeon).", "r²SCAN relaxation (4 atoms, 4,608 k-points, 3 steps): 8 s on 16 vCPUs (Intel Xeon).", "r²SCAN DFPT electron–phonon coupling with its ground state, Boltzmann resistivity and Eliashberg equations (4 atoms, 400 k-points, 50-point q-mesh, 10,800-point fine k- and q-mesh): 6.7 min on 16 vCPUs (Intel Xeon).", "Together these used 1.8 vCPU-hours."]}}